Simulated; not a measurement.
{"formula": "AgInS2", "space_group": "I-42d", "property": "an insulator's quasiparticle gap, as photoemission measures it", "method": {"name": "G₀W₀, starting from the crystal as relaxed in r²SCAN", "program": "dft", "settings": {"start": "PBE"}, "as_run": ["G₀W₀ from PBE, by the DFT code, on the structure that r²SCAN relaxed in the DFT code, with the screening's full dependence on frequency and without spin–orbit coupling or phonons."], "by_quantity": ["band gap, least direct gap: G₀W₀ from PBE"], "in_general": "One step of many-body perturbation theory corrects a starting functional's band edges for screened exchange and correlation. Excitons, phonons and spin–orbit coupling, which usually lower absorption edges, are left out. Started from r²SCAN it averaged 0.1 eV above 24 simple solids' measured gaps, and started from HSE06 0.3, scattering by 0.2. Those tests extrapolated the basis, where this calculation takes the DFT code's correction for it, and their errors needn't hold where compact d or f levels form a band edge. The DFT code calculates the quasiparticle levels. Our own scripts extrapolate them in k-points, apply the DFT code's correction for the incomplete basis, interpolate the corrections onto the crystal's denser bands, and for heavy atoms may estimate spin–orbit coupling from its effect in r²SCAN.", "caveats": ["One step of GW depends on its start. From PBE it usually leaves gaps too narrow, most with shallow filled d levels, or where it more than doubles PBE's gap."]}, "notes": ["G₀W₀ from PBE, by the DFT code, on the structure that r²SCAN relaxed in the DFT code, with the screening's full dependence on frequency and without spin–orbit coupling or phonons."], "caution": "Some of these results are doubtful; see the notes after them.", "structure": {"cell": {"a": 5.897, "c": 11.328}, "sites": [["Ag", "4a", 0, 0, 0], ["In", "4b", 0, 0, 0.5], ["S", "8d", 0.2618, 0.25, 0.125]], "relaxed_in": "r²SCAN", "starting_structure": "a measured one from the Crystallography Open Database"}, "values": {"band_gap_by_G₀W₀_from_PBE_in_eV": 1.44, "least_direct_gap_by_G₀W₀_from_PBE_in_eV": 1.44, "excess_of_the_least_direct_gap_over_the_band_gap_by_G₀W₀_from_PBE_in_eV": 0}, "notes_on_the_results": {"notes": ["Band gap by G₀W₀: 1.44 eV, direct, at Γ.", "In PBE, G₀W₀'s two edge states lie 0.42 eV apart. With bare exact exchange in place of PBE's exchange and correlation they would lie 7.0 eV apart, so screening takes back 5.6 eV. The quasiparticles' weights Z are 0.72 at the top and 0.77 at the bottom.", "Convergence: 256 k-points, with the screening and the empty bands cut off at 100 eV, give an unconverged 1.05 eV between the final edge states. Extrapolating the mesh, from 128 and 256 points, changes that by +0.04 eV. The DFT code's own correction for the incomplete basis, taken from two further runs on that finer mesh, one without it and one with it and with the program's own choice of bands and screening cutoff, changes those states' separation by +0.35 eV. The numerical error is about ±0.25 eV, mostly from the basis. That error's share from the basis isn't measured for this crystal, but is taken as 40% of the correction, and at least 0.25 eV.", "The compact d levels of Ag converge very slowly with the basis in GW, so where they form a band edge, the gap rests on the DFT code's correction for that basis, and may be off by a few tenths of an eV. Spin–orbit coupling changes r²SCAN's gap by under 0.02 eV."], "on_the_method": {"caveats": ["The compact d levels of Ag converge very slowly with the basis in GW, so where they form a band edge, the gap rests on the DFT code's correction for that basis, and may be off by a few tenths of an eV.", "The numerical error is about ±0.25 eV, mostly from the basis. That error's share from the basis isn't measured for this crystal, but is taken as 40% of the correction, and at least 0.25 eV."], "uncertainty_of_the_calculation": {"band gap": "0.25 eV"}}}, "run_times": {"this_calculation": ["G₀W₀@PBE quasiparticle energies with their ground state (8 atoms, 32 k-points, 491 bands, 100 eV screening cutoff): 6.4 min on 4 vCPUs (Intel Xeon).", "G₀W₀@PBE quasiparticle energies with their ground state, 2 runs (8 atoms, 491 bands, 100 eV screening cutoff): 3.0 min (4×4×4 k-mesh) and 10 min (128 k-points) on 16 vCPUs (AMD EPYC).", "G₀W₀@PBE quasiparticle energies with their ground state (8 atoms, 256 k-points, 491 bands, 100 eV screening cutoff): 36 min on 60 vCPUs (AMD EPYC).", "r²SCAN single point with band energies, 2 runs (8 atoms, 147 k-points, bands at 19 k-points): 7 to 16 s each on 4 vCPUs.", "G₀W₀@PBE quasiparticle energies without the basis correction, with their ground state (8 atoms, 256 k-points, 491 bands, 100 eV screening cutoff): 8.8 min on 16 vCPUs (Intel Xeon).", "G₀W₀@PBE quasiparticle energies with the basis correction, with their ground state (8 atoms, 256 k-points, 294 bands, 100 eV screening cutoff): 6.8 min on 16 vCPUs (Intel Xeon).", "r²SCAN+SOC single point with band energies (8 atoms, 75 k-points, with a search for the band edges over many further k-points): 31 s on 16 vCPUs (Intel Xeon).", "Together these used 44 vCPU-hours."]}}